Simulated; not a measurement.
{"series": "Ions by the loss of H from CoH(CO)ₙ, in the gas", "what_changes": "the number of CO ligands, n", "about": "These values are gathered from the members' own records, and the series may have further members that aren't given here. A pair of members is compared in the methods that have both. The methods disagree on it if two put it in opposite orders, each by more than any stated margin, and it's otherwise too close to tell if one is within that margin. Signs are counted likewise. A percentage is null where the mean size is within the margin. Agreement between methods doesn't show that they're right.", "quantities": [{"quantity": "the threshold at 0 K of dissociative attachment, with the electron on what is lost, in eV", "methods_and_checks": ["A threshold is the least energy that an electron has to bring for the parts at rest, with no barrier or resonance calculated, and a negative one means that the step gives out energy. Single points in PySCF, in a triple-zeta basis with diffuse functions (quadruple zeta for CCSD(T)), on ωB97X-D3(BJ) structures, with a shared spin–orbit shift and, unless the value is vertical, zero-point energy. A member may never have been made. Each ion has the lowest form that any start reached. Other isomers weren't searched for, and may lie lower. Thresholds of attachment aren't checked against measurements."], "members": [{"member": "e⁻ + CoH → Co + H⁻", "note": "In the reference determinant of CCSD(T), CoH is a mixture of spins (⟨S²⟩ is 2.36, against 2.00 for a pure triplet), which makes CCSD(T) and B2GP-PLYP-D3(BJ) less sure. In B2GP-PLYP-D3(BJ), CoH slid away from the electronic state that it started in.", "ωB97M-V": 2.07, "PBE0-D3(BJ)": 1.91, "r²SCAN-D4": 1.94, "B2GP-PLYP-D3(BJ)": 1.34, "CCSD(T)": 1.98}, {"member": "e⁻ + CoH(CO) → Co(CO) + H⁻", "note": "In ωB97M-V, Co(CO) is a mixture of spins (⟨S²⟩ is 0.99, against 0.75 for a pure doublet), and no energy is corrected for that.", "ωB97M-V": 2.3, "PBE0-D3(BJ)": 2.41, "r²SCAN-D4": 2.29, "B2GP-PLYP-D3(BJ)": 2.69, "CCSD(T)": 2.24}, {"member": "e⁻ + CoH(CO)2 → Co(CO)2 + H⁻", "note": "The double hybrid lies 0.74 eV outside the other functionals' range for this value. Either side may be wrong, as where one determinant describes a species badly. In the reference determinant of B2GP-PLYP-D3(BJ), Co(CO)2 is a mixture of spins (⟨S²⟩ is 0.92, against 0.75 for a pure doublet), which makes B2GP-PLYP-D3(BJ) less sure.", "ωB97M-V": 1.48, "PBE0-D3(BJ)": 1.57, "r²SCAN-D4": 1.51, "B2GP-PLYP-D3(BJ)": 0.74, "CCSD(T)": 1.27}, {"member": "e⁻ + CoH(CO)3 → Co(CO)3 + H⁻", "note": "ωB97M-V is 0.49 eV from CCSD(T) for this value, so the main value is unsure. The double hybrid lies 1.27 eV outside the other functionals' range for this value. Either side may be wrong, as where one determinant describes a species badly. Its own record has more doubts.", "ωB97M-V": 1.46, "PBE0-D3(BJ)": 1.57, "r²SCAN-D4": 1.69, "B2GP-PLYP-D3(BJ)": 2.97, "CCSD(T)": 1.94}, {"member": "e⁻ + CoH(CO)4 → Co(CO)4 + H⁻", "note": "The double hybrid lies 1.46 eV outside the other functionals' range for this value. Either side may be wrong, as where one determinant describes a species badly. In the reference determinant of B2GP-PLYP-D3(BJ), Co(CO)4 is a mixture of spins (⟨S²⟩ is 1.35, against 0.75 for a pure doublet), which makes B2GP-PLYP-D3(BJ) less sure.", "ωB97M-V": 1.74, "PBE0-D3(BJ)": 1.85, "r²SCAN-D4": 2.0, "B2GP-PLYP-D3(BJ)": 3.46}], "agreement": {"margin": 0.05, "all methods": {"on_each_member's_sign": {"agree": 5, "disagree": 0}, "on_each_pair's_order": {"agree": 5, "disagree": 4, "too_close_to_tell": 1}}, "PBE0-D3(BJ) against ωB97M-V": {"on_each_member's_sign": {"agree": 5, "disagree": 0}, "on_each_pair's_order": {"agree": 9, "disagree": 0, "too_close_to_tell": 1}, "mean_difference": 0.052, "mean_absolute_difference_as_percent_of_the_mean_size": 6.4, "mean_absolute_difference_in_changes_between_members_as_percent_of_their_mean_size": 24.7}, "r²SCAN-D4 against ωB97M-V": {"on_each_member's_sign": {"agree": 5, "disagree": 0}, "on_each_pair's_order": {"agree": 8, "disagree": 1, "too_close_to_tell": 1}, "mean_difference": 0.076, "mean_absolute_difference_as_percent_of_the_mean_size": 7.3, "mean_absolute_difference_in_changes_between_members_as_percent_of_their_mean_size": 44.9}, "B2GP-PLYP-D3(BJ) against ωB97M-V": {"on_each_member's_sign": {"agree": 5, "disagree": 0}, "on_each_pair's_order": {"agree": 5, "disagree": 4, "too_close_to_tell": 1}, "mean_difference": 0.43, "mean_absolute_difference_as_percent_of_the_mean_size": 56.2, "mean_absolute_difference_in_changes_between_members_as_percent_of_their_mean_size": 315.4}, "CCSD(T) against ωB97M-V": {"on_each_member's_sign": {"agree": 4, "disagree": 0}, "on_each_pair's_order": {"agree": 4, "disagree": 0, "too_close_to_tell": 2}, "mean_difference": 0.03, "mean_absolute_difference_as_percent_of_the_mean_size": 11.5, "mean_absolute_difference_in_changes_between_members_as_percent_of_their_mean_size": 67.5}}}, {"quantity": "the threshold at 0 K of dissociative ionisation, in eV", "methods_and_checks": ["A threshold is the least energy that an electron has to bring for the parts at rest, with no barrier or resonance calculated, and a negative one means that the step gives out energy. Single points in PySCF, in a triple-zeta basis with diffuse functions (quadruple zeta for CCSD(T)), on ωB97X-D3(BJ) structures, with a shared spin–orbit shift and, unless the value is vertical, zero-point energy. A member may never have been made. Each ion has the lowest form that any start reached. Other isomers weren't searched for, and may lie lower. The check that follows covers only the members that are marked as within it. On 16 measured thresholds of dissociative ionisation (of halomethanes, three hydrides and three carbonyls), ωB97M-V is off by a mean of 0.25 eV (2.1%), which passes the limit of 3% that was set beforehand, as do its trends."], "members": [{"member": "e⁻ + CoH → Co⁺ + H + 2 e⁻", "note": "The double hybrid lies 0.82 eV outside the other functionals' range for this value. Either side may be wrong, as where one determinant describes a species badly. In the reference determinant of CCSD(T), CoH is a mixture of spins (⟨S²⟩ is 2.36, against 2.00 for a pure triplet), which makes CCSD(T) and B2GP-PLYP-D3(BJ) less sure. Its own record has more doubts.", "ωB97M-V": 10.08, "PBE0-D3(BJ)": 10.12, "r²SCAN-D4": 10.59, "B2GP-PLYP-D3(BJ)": 9.26, "CCSD(T)": 10.1}, {"member": "e⁻ + CoH(CO) → Co(CO)⁺ + H + 2 e⁻", "ωB97M-V": 9.68, "PBE0-D3(BJ)": 9.78, "r²SCAN-D4": 10.24, "B2GP-PLYP-D3(BJ)": 9.85, "CCSD(T)": 9.9}, {"member": "e⁻ + CoH(CO)2 → Co(CO)2⁺ + H + 2 e⁻", "ωB97M-V": 8.9, "PBE0-D3(BJ)": 9.01, "r²SCAN-D4": 9.53, "B2GP-PLYP-D3(BJ)": 8.99, "CCSD(T)": 9.14}, {"member": "e⁻ + CoH(CO)3 → Co(CO)3⁺ + H + 2 e⁻", "note": "ωB97M-V is 0.89 eV from CCSD(T) for this value, so the main value is unsure. CCSD(T) is unsure, since its triples move it by 1.16 eV for this value.", "ωB97M-V": 9.08, "PBE0-D3(BJ)": 9.36, "r²SCAN-D4": 10.18, "B2GP-PLYP-D3(BJ)": 10.46, "CCSD(T)": 9.97}, {"member": "e⁻ + CoH(CO)4 → Co(CO)4⁺ + H + 2 e⁻", "note": "The methods disagree on the spin of Co(CO)4⁺: the singlet is lower in B2GP-PLYP-D3(BJ), by up to 0.09 eV. The relaxed Co(CO)4⁺ is taken as the triplet in every method. ωB97M-V lies 0.34 eV outside the other functionals' range for this value, so the main value is unsure. In smaller compounds of transition metals where it did so, CCSD(T) usually lay towards the others. Its own record has more doubts.", "ωB97M-V": 9.51, "PBE0-D3(BJ)": 9.85, "r²SCAN-D4": 10.79, "B2GP-PLYP-D3(BJ)": 11.6}], "agreement": {"margin": 0.05, "all methods": {"on_each_member's_sign": {"agree": 5, "disagree": 0}, "on_each_pair's_order": {"agree": 5, "disagree": 5}}, "PBE0-D3(BJ) against ωB97M-V": {"on_each_member's_sign": {"agree": 5, "disagree": 0}, "on_each_pair's_order": {"agree": 9, "disagree": 1}, "mean_difference": 0.174, "mean_absolute_difference_as_percent_of_the_mean_size": 1.8, "mean_absolute_difference_in_changes_between_members_as_percent_of_their_mean_size": 26.4}, "r²SCAN-D4 against ωB97M-V": {"on_each_member's_sign": {"agree": 5, "disagree": 0}, "on_each_pair's_order": {"agree": 8, "disagree": 2}, "mean_difference": 0.816, "mean_absolute_difference_as_percent_of_the_mean_size": 8.6, "mean_absolute_difference_in_changes_between_members_as_percent_of_their_mean_size": 70.3}, "B2GP-PLYP-D3(BJ) against ωB97M-V": {"on_each_member's_sign": {"agree": 5, "disagree": 0}, "on_each_pair's_order": {"agree": 5, "disagree": 5}, "mean_difference": 0.582, "mean_absolute_difference_as_percent_of_the_mean_size": 9.6, "mean_absolute_difference_in_changes_between_members_as_percent_of_their_mean_size": 240.2}, "CCSD(T) against ωB97M-V": {"on_each_member's_sign": {"agree": 4, "disagree": 0}, "on_each_pair's_order": {"agree": 5, "disagree": 1}, "mean_difference": 0.343, "mean_absolute_difference_as_percent_of_the_mean_size": 3.6, "mean_absolute_difference_in_changes_between_members_as_percent_of_their_mean_size": 63.5}}}, {"quantity": "the threshold at 0 K of dissociative attachment, with the electron on what remains, in eV", "methods_and_checks": ["A threshold is the least energy that an electron has to bring for the parts at rest, with no barrier or resonance calculated, and a negative one means that the step gives out energy. Single points in PySCF, in a triple-zeta basis with diffuse functions (quadruple zeta for CCSD(T)), on ωB97X-D3(BJ) structures, with a shared spin–orbit shift and, unless the value is vertical, zero-point energy. A member may never have been made. Each ion has the lowest form that any start reached. Other isomers weren't searched for, and may lie lower. Thresholds of attachment aren't checked against measurements."], "members": [{"member": "e⁻ + CoH → Co⁻ + H", "note": "The double hybrid lies 0.65 eV outside the other functionals' range for this value. Either side may be wrong, as where one determinant describes a species badly. In the reference determinant of CCSD(T), CoH is a mixture of spins (⟨S²⟩ is 2.36, against 2.00 for a pure triplet), which makes CCSD(T) and B2GP-PLYP-D3(BJ) less sure. Its own record has more doubts.", "ωB97M-V": 1.83, "PBE0-D3(BJ)": 1.63, "r²SCAN-D4": 1.7, "B2GP-PLYP-D3(BJ)": 0.98, "CCSD(T)": 1.64}, {"member": "e⁻ + CoH(CO) → Co(CO)⁻ + H", "note": "ωB97M-V is 0.46 eV from CCSD(T) for this value, so the main value is unsure. In ωB97M-V, Co(CO)⁻ is a mixture of spins (⟨S²⟩ is 2.25, against 2.00 for a pure triplet), and no energy is corrected for that.", "ωB97M-V": 2.45, "PBE0-D3(BJ)": 2.18, "r²SCAN-D4": 1.97, "B2GP-PLYP-D3(BJ)": 2.39, "CCSD(T)": 1.99}, {"member": "e⁻ + CoH(CO)2 → Co(CO)2⁻ + H", "note": "The methods disagree on the spin of Co(CO)2⁻: the triplet is lower in B2GP-PLYP-D3(BJ), by up to 0.11 eV. The relaxed Co(CO)2⁻ is taken as the singlet in every method. In ωB97M-V, Co(CO)2⁻ is a mixture of spins (⟨S²⟩ is 1.20, against 0.00 for a pure singlet), and no energy is corrected for that.", "ωB97M-V": 1.55, "PBE0-D3(BJ)": 1.28, "r²SCAN-D4": 1.16, "B2GP-PLYP-D3(BJ)": 1.7, "CCSD(T)": 1.36}, {"member": "e⁻ + CoH(CO)3 → Co(CO)3⁻ + H", "note": "ωB97M-V is 0.50 eV from CCSD(T) for this value, so the main value is unsure. CCSD(T) is unsure, since its triples move it by 0.70 eV for this value. Its own record has more doubts.", "ωB97M-V": 0.95, "PBE0-D3(BJ)": 0.62, "r²SCAN-D4": 0.26, "B2GP-PLYP-D3(BJ)": -1.5, "CCSD(T)": 0.44}, {"member": "e⁻ + CoH(CO)4 → Co(CO)4⁻ + H", "note": "ωB97M-V lies 0.33 eV outside the other functionals' range for this value, so the main value is unsure. In smaller compounds of transition metals where it did so, CCSD(T) usually lay towards the others. The double hybrid lies 1.99 eV outside the other functionals' range for this value. Either side may be wrong, as where one determinant describes a species badly.", "ωB97M-V": 0.23, "PBE0-D3(BJ)": -0.1, "r²SCAN-D4": -0.37, "B2GP-PLYP-D3(BJ)": -2.35}], "agreement": {"margin": 0.05, "all methods": {"on_each_member's_sign": {"agree": 3, "disagree": 2}, "on_each_pair's_order": {"agree": 9, "disagree": 1}}, "PBE0-D3(BJ) against ωB97M-V": {"on_each_member's_sign": {"agree": 4, "disagree": 1}, "on_each_pair's_order": {"agree": 10, "disagree": 0}, "mean_difference": -0.28, "mean_absolute_difference_as_percent_of_the_mean_size": 20.0, "mean_absolute_difference_in_changes_between_members_as_percent_of_their_mean_size": 6.0}, "r²SCAN-D4 against ωB97M-V": {"on_each_member's_sign": {"agree": 4, "disagree": 1}, "on_each_pair's_order": {"agree": 10, "disagree": 0}, "mean_difference": -0.458, "mean_absolute_difference_as_percent_of_the_mean_size": 32.7, "mean_absolute_difference_in_changes_between_members_as_percent_of_their_mean_size": 25.0}, "B2GP-PLYP-D3(BJ) against ωB97M-V": {"on_each_member's_sign": {"agree": 3, "disagree": 2}, "on_each_pair's_order": {"agree": 9, "disagree": 1}, "mean_difference": -1.16, "mean_absolute_difference_as_percent_of_the_mean_size": 86.9, "mean_absolute_difference_in_changes_between_members_as_percent_of_their_mean_size": 147.6}, "CCSD(T) against ωB97M-V": {"on_each_member's_sign": {"agree": 4, "disagree": 0}, "on_each_pair's_order": {"agree": 6, "disagree": 0}, "mean_difference": -0.338, "mean_absolute_difference_as_percent_of_the_mean_size": 19.9, "mean_absolute_difference_in_changes_between_members_as_percent_of_their_mean_size": 25.7}}}]}